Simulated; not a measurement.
{"formula": "Y2N", "space_group": "R-3m", "property": "one free layer's structure and bands, and the energy to peel it off the crystal", "method": {"name": "r²SCAN+rVV10", "program": "dft", "known_error": "Layers with moments or a Hubbard U are all but untested against measurement, and in our tests of r²SCAN+rVV10 on others its exfoliation energies lay within the wide scatter of measurements for three crystals and 35% under the one measurement for a fourth, and of gapless layers only graphene has been compared, whose work function it put 0.3 eV too low."}, "notes": ["The layer's values leave out spin–orbit coupling.", "The free layer keeps the order of spins that it has within the crystal, though the crystal as a whole is antiferromagnetic, and no other was tried.", "r²SCAN can give a metal moments that the real one lacks, so the layer's may be false, and so may the bands that it has with them.", "The layer was relaxed with about 14 Å of vacuum between its images, keeping its symmetry, and wasn't tested for distortions or unstable vibrations. Its cell is converged to about 0.3% by its stress, with any steps made between relaxations in fixed cells.", "The space group and the ground state are the bulk crystal's, as are the sizes of the errors in the later notes, though their warnings about the method hold for the layer too."], "caution": "Some of these results are doubtful; see the notes after them.", "structure": {"free_layer": {"layer_group_in_its_standard_setting": "p-3m1", "cell": {"a": 3.491, "b": 3.491, "gamma": 120.0}, "columns": ["element", "x", "y", "height_Å", "moment_within_its_sphere_μB"], "atoms": [["Y", 0.3333, 0.6667, -1.322, 0.25], ["Y", 0.6667, 0.3333, 1.322, 0.25], ["N", 0.0, 0.0, 0.0, -0.01]], "relaxed_in": "r²SCAN+rVV10"}, "bulk_crystal": {"cell": {"a": 3.509, "c": 17.685}, "sites": [["Y", "6c", 0, 0, 0.2585], ["N", "3a", 0, 0, 0]], "relaxed_in": "r²SCAN+rVV10", "starting_structure": "a calculated one from the Alexandria database"}}, "values": {"exfoliation_energy_meV_per_Å2": 142.9, "exfoliation_energy_meV_per_atom": 508, "exfoliation_energy_from_a_better_stacking_meV_per_Å2": 147.5, "layer_band_gap_eV": 0.0, "layer_states_at_fermi_level_per_eV_per_atom": 0.66, "layer_work_function_eV": 3.78, "layer_magnetic_order": "ferromagnetic", "layer_net_moment_μB_per_formula_unit": 2.62, "layer_thickness_between_outermost_nuclei_Å": 2.64, "layer_strain_when_freed_percent": -0.5, "layer_spacing_in_the_crystal_Å": 5.89, "shortest_contact_between_layers_Å": 3.83}, "ground_state": {"method": "r²SCAN+rVV10", "program": "dft", "energy_above_hull_meV_per_atom": 81, "magnetic_order": "antiferromagnetic"}, "notes_on_the_results": {"notes": ["By an estimate from runs of rigid layers, the crystal would gain 4.5 meV/Å² by sliding its layers to another stacking.", "The shortest contact between the crystal's layers is Y–Y, which may be partly a chemical bond, unlike those in the van der Waals crystals of our tests.", "The remaining notes are on the crystal's structure and ground state.", "Only some starts reach its moments, and DFT often gives such a metal moments that the real one lacks, so this one's may not be real."]}, "run_times": {"this_property": ["r²SCAN+rVV10 single point, 4 runs (6 atoms, 1,536 k-points, spin-polarised): 27 s to 2.8 min each on 16 vCPUs (AMD EPYC), summing to 5.5 min.", "r²SCAN+rVV10 single point, 2 runs (3 atoms, 256 k-points, spin-polarised, cell with vacuum): 15 to 16 s each on 4 vCPUs (AMD EPYC).", "r²SCAN+rVV10 relaxation in a fixed cell, 3 runs (3 atoms, 256 k-points, spin-polarised, cell with vacuum, 4 steps): 7 to 10 s each on 16 vCPUs (AMD EPYC), summing to 26 s.", "r²SCAN+rVV10 single point with band energies (3 atoms, 256 k-points, bands at 168 k-points, spin-polarised, cell with vacuum): 11 s on 16 vCPUs (AMD EPYC).", "Together these used 1.7 vCPU-hours."]}}